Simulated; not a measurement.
{"formula": "Sm(SeO3)Cl", "space_group": "Pnma", "property": "point defect", "of": {"defect": "Ce on Sm's site"}, "method": {"name": "HSE06 supercell at one k-point, with the atoms held where r²SCAN left them after a search in PBEsol, and corrected for its size", "program": "VASP 6.6.1, with our DFT code for the band gap and the permittivities, and pydefect 0.10.1 for the correction", "known_error": "Levels of a 4f shell weren't checked against measurement, but in r²SCAN Eu's lay 1.1 and 2.9 eV nearer the valence band, in two crystals, than an empirical model of spectra puts them."}, "notes": ["Charges from +1 to −3 were calculated, in a supercell of 48 atoms whose images lie 10.2 Å apart. There, at one mean-value k-point, away from Γ, VASP relaxed 22 defect structures with PBEsol, and then, with r²SCAN, the best at each charge that the defect held. A relaxation stops, often at its first step in the second functional, once it is predicted to gain under 4 meV more in the first or 8 meV in the second, and that gain is counted. One that runs out of steps may have up to 50 meV left. The size correction (after Kumagai and Oba) uses a static permittivity of 7.7 to 9.0 by axis.", "Where Ce has a partly filled d or f shell, its levels are less sure, since its structures and spins come from semilocal functionals, and a hybrid too can misplace such a shell. Spin–orbit coupling is left out, though it is strong in the f shell of Ce.", "Only the nearest neighbours are listed, so longer bonds may be left out.", "The remaining notes are on the crystal's structure and ground state.", "Sm is calculated as trivalent, with its 4f electrons held in the core, so their moment and levels are left out. Its PAW file is pslibrary's, regenerated with an added f projector that was set by agreement with VASP.", "Sm's empty 4f level may really lie below the conduction band, and narrow the gap.", "The gap in r²SCAN is usually too narrow, unless a real 4f level lies inside it."], "caution": "Some of these results are doubtful; see the notes after them.", "values": {"host_band_gap_eV": 6.04, "stable_charges": [1, 0, -2, -3], "transition_levels": [{"charges": "+1/0", "above_valence_band_eV": 1.65, "below_conduction_band_eV": 4.39}, {"charges": "0/-2", "above_valence_band_eV": 4.81, "below_conduction_band_eV": 1.23}, {"charges": "-2/-3", "above_valence_band_eV": 5.56, "below_conduction_band_eV": 0.48}]}, "structure": {"cell": {"a": 7.38, "b": 7.104, "c": 8.974}, "sites": [["Sm", "4c", 0.1087, 0.25, 0.0382], ["Se", "4c", 0.213, 0.25, 0.6308], ["Cl", "4c", 0.4438, 0.25, 0.1823], ["O", "4c", 0.2519, 0.25, 0.8145], ["O", "8d", 0.143, 0.5754, 0.0688]], "relaxed_in": "r²SCAN", "starting_structure": "a calculated one from the Materials Project"}, "ground_state": {"method": "r²SCAN", "program": "our DFT code", "energy_above_hull_meV_per_atom": 0, "magnetic_order_without_4f_moments": "none"}, "notes_on_the_results": {"notes": ["VASP then ran HSE06 on five of the defect's structures and on the perfect cell, with the atoms held. Those are the states that were stable in r²SCAN or might become so, with any other spin that lay lowest in PBEsol but that neither of the two could hold, and the hybrid hasn't tested any other charge. The valence-band top is the perfect cell's highest level, moved by r²SCAN's step from its k-point to the true top, and the gap of 6.0 eV is HSE06's by our DFT code. The 4f electrons of Sm are held in the core, so any band edge, level or trapping that they would bring is left out.", "As the Fermi level rises through the gap, the defect's charge goes from +1 to 0, then −2, then −3. (+1/0) lies 1.65 eV above the valence-band top and 4.39 eV below the conduction-band bottom. (0/−2) lies 4.81 eV above the valence-band top and 1.23 eV below the conduction-band bottom. It takes more than one electron at once (negative U), and there the charge −1 lies 0.22 eV higher. (−2/−3) lies 5.56 eV above the valence-band top and 0.48 eV below the conduction-band bottom.", "Counting from the valence-band top, the study from r²SCAN's energies, in the same gap, has (+1/0) at 2.24 eV; (0/−2) at 4.72 eV; (−2/−3) at 4.77 eV.", "At a charge of +1, it has 5 O at 2.19 to 2.40 Å and 2 Cl at 2.74 Å, where Sm had 5 O at 2.27 to 2.43 Å and 2 Cl at 2.79 Å. At a charge of 0, with one unpaired electron and 99% of the atoms' spin on one Ce, it has 5 O at 2.31 to 2.52 Å and 2 Cl at 2.83 Å, where Sm had 5 O at 2.27 to 2.43 Å and 2 Cl at 2.79 Å. At a charge of −2, with one unpaired electron and 98% of the atoms' spin on one Ce, it has 5 O at 2.03 to 2.61 Å and 2 Cl at 2.87 to 2.90 Å, where Sm had 5 O at 2.27 to 2.43 Å and 2 Cl at 2.79 Å, and one Se atom has moved 0.8 Å away from the defect's site. At a charge of −3, it has 3 O at 1.99 to 2.42 Å and 1 Cl at 2.98 Å, where Sm had 5 O at 2.27 to 2.43 Å and 2 Cl at 2.79 Å (of which 1 Cl is now 3.01 Å away and 2 O are now 2.62 to 2.86 Å away), and lies 0.5 Å off the site, and 2 O atoms have moved 1.5 to 1.7 Å off their sites.", "At a charge of −3, HSE06 leaves a force of 1.2 eV/Å, net of any in the perfect cell, on an atom, so that state might gain up to some tenths of an eV by relaxing.", "In the study in r²SCAN, the last electron at a charge of −2 and −3 is bound hardly more deeply, if at all, than one that traps itself in the perfect crystal, which gains 1.70 eV with its self-interaction avoided. So it may belong or pass to the host, and those charges may not be stable. HSE06 often makes so wide a gap too narrow, by a few tenths of an eV or, in the widest, by over 2 eV, so levels may lie further from one edge or both than is given, and one just inside the true gap may be missed."]}, "run_times": {"this_property": ["Our DFT code, r²SCAN single point (24 atoms, 24 k-points): 25 s on 4 vCPUs (Intel Xeon).", "Our DFT code, HSE06 single point with band energies (24 atoms, 3×3×3 k-mesh, bands at 3 k-points): 4.9 min on 16 vCPUs (Intel Xeon).", "Our DFT code, r²SCAN single point with band energies (24 atoms, 54 k-points, bands at 4 k-points): 47 s on 4 vCPUs (Intel Xeon).", "Our DFT code, r²SCAN DFPT Γ-point phonons, permittivity and Born charges with their ground state (24 atoms, 24 k-points, 32-point k-mesh for the field's response in a reduced basis): 9.6 min on 16 vCPUs (AMD EPYC).", "pydefect, finite-size charge corrections, 28 runs: 1 to 4 s each on 4 vCPUs (AMD EPYC), summing to 61 s.", "Its runs, timed or not, include those on the perfect crystal, and the semilocal search for the defect's structures."]}}